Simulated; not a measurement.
{"formula": "La2CuRhO6", "space_group": "R-3", "property": "refractive index and optical absorption", "method": {"name": "r²SCAN by independent particles, moved to HSE06's gap, without excitons, local fields, phonons or spin–orbit coupling", "program": "dft", "known_error": "We have no test on magnets, and in our tests on 54 other crystals with direct gaps over 1.2 eV, it missed the refractive index measured below the gap by 3% on average."}, "notes": ["The onsets share the error of HSE06's gap. In our tests on 44 magnetic insulators of 3d metals, HSE06 missed the measured gap, mostly an edge of absorption, by 0.7 eV on average, and was usually too wide.", "Coordinates of k are in the reciprocal axes of the conventional cell.", "The remaining notes are on the crystal's structure and ground state.", "r²SCAN binds monovalent Cu in oxides too weakly against divalent Cu and the metal, by about 0.1 eV for each Cu atom in our test against measurement. So it makes Cu₂O unstable against CuO and Cu, though the real one is stable.", "r²SCAN can choose the wrong magnetic order, or give one to a crystal that really has none."], "caution": "Some of these results are doubtful; see the notes after them.", "structure": {"cell": {"a": 5.648, "c": 13.151}, "sites": [["La", "6c", 0, 0, 0.2501], ["Cu", "3a", 0, 0, 0], ["Rh", "3b", 0, 0, 0.5], ["O", "18f", -0.0005, 0.4209, 0.2499]], "relaxed_in": "r²SCAN", "starting_structure": "a calculated one from the Alexandria database"}, "values": {"refractive_index_at_long_wavelengths": 3.99, "electronic_permittivity": 15.9, "refractive_index_at_589_nm": 0.5, "refractive_index_at_589_nm_by_polarisation": {"across c": 0.54, "along c": 0.43}, "birefringence_at_long_wavelengths": 0.144, "birefringence_at_589_nm": 0.103, "abbe_number": null, "onset_of_direct_absorption_at_1_per_μm_eV": 1.08, "onset_above_band_gap_eV": 0.24, "onset_of_direct_absorption_at_10_per_μm_eV": 1.1, "direct_absorption_at_589_nm_per_μm": 37, "efficiency_of_an_ideal_solar_cell_0.5_μm_thick_by_direct_absorption_percent": 21.1}, "ground_state": {"method": "r²SCAN", "program": "dft", "energy_above_hull_meV_per_atom": 11, "magnetic_order": "ferromagnetic"}, "notes_on_the_results": {"notes": ["Every transition is moved up by 0.75 eV, which makes the least direct gap 1.08 eV, as in HSE06. The band gap in HSE06 is 0.84 eV, and without phonons nothing is absorbed between the two.", "The transition across r²SCAN's least direct gap, at a point near k = (0.17, 0.3, 0.47), is weak: its Kane energy 2|p|²/m is 0.09 eV, as a mean over polarisations (0.09 across c and 0.10 along c). No transition at that point up to 3.0 eV higher has a mean Kane energy of 1 eV. But absorption is strong just above that gap, so the transition across the least direct gap doesn't describe the edge.", "Up to 8 eV, the mean ε₂, smoothed by 0.1 eV, has 5 peaks, of which the lowest in energy and the most prominent are 42 at 1.3 eV, 3.9 at 2.9 eV, 6.4 at 4.3 eV and 4.6 at 7.0 eV.", "Light of 589 nm lies above the direct gap, so the index there is the real part of a complex one, which we haven't tested and which can change fast with the wavelength. The mean index rises by 1.0844 from 656 to 486 nm, for an Abbe number of -0.5, which doesn't count, since the crystal absorbs at or near those wavelengths.", "Sunlight (AM1.5G) offers 52.5 mA/cm² above the band gap of 0.84 eV, of which a film 500 nm thick on a mirror, with no reflection at its front, absorbs 41.8 by direct transitions. With only the radiative loss of a perfect absorber with that gap, a film's efficiency would be 21.1%. That is as uncertain as the absorption near the edge.", "The shift exceeds the gap that it corrects, so the strength of the absorption near the edge is uncertain. Where that absorption is strong, the index is uncertain too, even at long wavelengths. In a magnet one shift for all transitions is crude, and those within an ion's own shell, which colour many such crystals, are missing. r²SCAN misplaces the f levels of La, so the transitions from or to them are unreliable.", "HSE06 can hold up moments and open a false gap in a compound of a 4d or 5d metal that is really a metal, as many ruthenates and molybdates are.", "The remaining notes are on the crystal's structure and ground state.", "Another structure of this formula, one from the Materials Project in space group P2_1/c, lies 11 meV per atom below the crystal.", "Without a U, the gap in r²SCAN of a compound with moments on an open d shell can be several times too narrow.", "The ground state leaves out spin–orbit coupling, which is strong on Rh, and can change or remove the moments, and with them the order and any gap."]}, "run_times": {"this_property": ["HSE06 single point with band energies, 2 runs (10 atoms, 4×4×4 k-mesh, bands at 4 k-points, spin-polarised): 33 to 46 s each on 16 vCPUs (AMD EPYC).", "PBEsol+U single point, 6 runs (10 atoms, 3×3×3 k-mesh, spin-polarised): 6 to 9 s each on 4 vCPUs (AMD EPYC), summing to 46 s.", "PBEsol+U search for the lowest filling of the orbitals (10 atoms, 3×3×3 k-mesh, spin-polarised, light settings): 11 s on 4 vCPUs (AMD EPYC).", "r²SCAN single point with independent-particle optics (10 atoms, 7×7×7 k-mesh, 105 bands, k·p interpolation between the k-points, spin-polarised): 78 s on 4 vCPUs (AMD EPYC).", "r²SCAN single point with independent-particle optics (10 atoms, 7×7×7 k-mesh, 1 k-point for the optics, 42 empty bands, spin-polarised): 21 s on 16 vCPUs (AMD EPYC).", "Together these used 36 vCPU-minutes."]}}